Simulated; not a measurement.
{"formula": "RuPdPt6", "space_group": "P4/mmm", "property": "orbital make-up of the electronic states", "method": {"name": "r²SCAN, with Löwdin's projections of the states", "program": "our DFT code", "known_error": "In our tests on 61 crystals, our DFT code and VASP agreed within 0.05 eV on a centre and 1 point on a share nine times in ten, but another choice of orbitals often changes a share by 10 to 60% of itself, and typically moves a centre by 0.1 eV, or by 0.3 for an early metal's d and 0.7 for a metal's p."}, "notes": ["Our DFT code projects the states on free atoms' orbitals, made orthogonal by Löwdin's method, and our own script averages over energy, so counts and shares are approximate.", "A shell's centre is the mean energy of the middle 80% of its filled states, over all its element's atoms, and its marks are the means around their 10% and 90% points. Its count includes its share of the bonds, so a formally empty shell has one too.", "Energies are from the Fermi level, and states are counted down to −12 eV. A shell may have gaps between its marks, so its centre is a mean and needn't be a level. Weight in a distant band can pull a mark far out, and the centre too.", "Densities of states are of both spins, and are converged to about 5%, except beside narrow peaks and in dips. Those at the Fermi level are averaged over about 0.1 eV, so beside a steep edge they take in its tail.", "The rest of the states lies in shells that aren't named, such as most elements' outer s, or in no orbital, as between the atoms. Most metals' empty p shells aren't projected on, so their neighbours' counts and shares take in part of that weight.", "These states are calculated without spin–orbit coupling, which would split Pt 5d.", "The remaining notes are on the crystal's structure and ground state.", "The magnetic orders were compared without spin–orbit coupling, which is strong on Ru, and can change which is lowest.", "r²SCAN can give a metal moments that are too large, or that the real one lacks, and can choose the wrong order."], "values": {"filled_shells": {"Ru 4d": {"electrons_per_atom": 7.0, "centre_eV": -3.22, "lower_mark_eV": -6.3, "upper_mark_eV": -0.6}, "Pd 4d": {"electrons_per_atom": 9.2, "centre_eV": -2.83, "lower_mark_eV": -5.5, "upper_mark_eV": -0.7}, "Pt 5d": {"electrons_per_atom": 8.9, "centre_eV": -3.54, "lower_mark_eV": -6.1, "upper_mark_eV": -0.8}}, "states_at_the_fermi_level_per_eV_per_atom": 1.4, "mean_states_per_eV_per_atom_in_ranges_from_the_fermi_level": {"−1.5 to 0 eV": 1.23, "−0.3 to 0 eV": 1.36, "0 to 0.3 eV": 1.19, "0 to 1.5 eV": 0.7}, "shares_at_the_fermi_level_percent": {"Pt 5d": 72, "Ru 4d": 13, "Pd 4d": 10, "the rest": 5}, "states_at_the_fermi_level_per_eV_per_atom_of_its_element": {"Ru 4d": 1.44, "Pd 4d": 1.16, "Pt 5d": 1.35}}, "structure": {"cell": {"a": 3.925, "c": 7.835}, "sites": [["Ru", "1a", 0, 0, 0], ["Pd", "1b", 0, 0, 0.5], ["Pt", "1c", 0.5, 0.5, 0], ["Pt", "1d", 0.5, 0.5, 0.5], ["Pt", "4i", 0, 0.5, 0.2456]], "relaxed_in": "r²SCAN", "starting_structure": "a calculated one from the Alexandria database"}, "ground_state": {"method": "r²SCAN", "program": "our DFT code", "energy_above_hull_meV_per_atom": 7, "magnetic_order": "antiferromagnetic"}, "notes_on_the_results": {"notes": ["Within 1.5 eV of the Fermi level the density of states, per eV and atom and averaged over about 0.1 eV, is highest (1.43) at −0.05 eV. Within 1.5 eV of the Fermi level it is lowest (0.29) at the upper end of that range."]}, "run_times": {"this_property": ["Our DFT code, r²SCAN single point with density of states (16 atoms, 225 k-points, 1,377-point k-mesh for the density of states, spin-polarised): 66 s on 16 vCPUs (AMD EPYC)."]}}